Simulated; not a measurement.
{"material": "amorphous Hf₀.₉Ti₀.₁O₂ on Ga₂AsSb", "family": "amorphous insulators on silicon, germanium and other cubic channels", "design": {"channel": "Ga2AsSb", "host": "Hf", "guest": "Ti", "share": 0.1, "nitrogen": 0}, "what": "one periodic stack of amorphous Hf₀.₉Ti₀.₁O₂ and Ga₂AsSb(001), with two interfaces", "formula": "Ga48Hf42Ti5As20O106Sb20", "method": "A stack is periodic, with two abrupt interfaces on Ga₂AsSb(001), and has no native oxide, interlayer, hydrogen or fixed charge. Both of the channel's faces end in Ga. The insulator has just enough extra anions to take the electrons of the faces' cut bonds. The channel is an unstrained, ordered cell of eight atoms, and not a random alloy. The insulator was melted and quenched between the faces by the learned potential PET-MAD, with every mass set to 25 u, under restraints that keep the channel whole, its back bonds free of anions, the anions apart and the film unpolarised. Then r²SCAN relaxed it for up to about eight steps at one k-point, with the channel's inner planes held, and lined up the two sides by the potentials at their atoms. The insulator's edges are medians over 6 cells of the glass alone, which PET-MAD quenched and r²SCAN relaxed. They are from PBE0 with 1/ε∞ of exact exchange, in one snapshot of PET-MAD's zero-point and 300 K vibrations. The channel's edges are HSE06's at r²SCAN's lattice, with the valence edge raised as spin–orbit coupling raises r²SCAN's. The code is our DFT code, but for the channel's lattice and spin–orbit shift and the glass's ε∞, which are VASP's.", "check_against_measurements": {"summary": "This method failed its check, against internal photoemission from one group on 12 channels and photoemission from seven groups on silicon. Between channels, a change in the insulator's conduction edge over the channel's valence edge was 0.68 eV off (root mean square), where 0.5 was allowed and predicting no change gives 0.70. A change of insulator was 0.69 eV off for electrons, against 0.64, and 0.87 for holes, against 0.92. Without silica, both were about twice as far off as predicting no change. Against internal photoemission, the conduction edges of insulators other than silica lay 0.5 eV too low on silicon, on average, and 0.5 eV too high on germanium. Barriers for holes were 0.7 eV too high on average, and Al₂O₃'s and HfO₂'s on silicon 0.9 to 2.3 eV too high. Nine of the alloy channels weren't compared, SiGe among them. The channel's gap, which the barrier for electrons subtracts, is unchecked, as are the density, the permittivity and the bonds.", "properties": {}}, "caveats": ["The potential feels no long-range field, and it sets where the ions near the interface end up, and so the interface's dipole. Melting eight pairs again in r²SCAN moved their mean barriers by up to 0.7 eV, and the standard errors leave that out.", "A stack has a gap if r²SCAN gives it over 0.3 eV at its one k-point. The others are averaged in, and the mean is unsound if they are the majority.", "By our own rule, a cell is partly crystallised if its cations' strongest Bragg peak is over half a perfect crystal's. Glassy ones have 0.15 to 0.4 of it, and some lie between.", "The hybrid's gaps of these glasses can miss those of real films by about 2 eV either way. Silica's is 9.9 eV against a measured 8.9 (Afanas'ev and Stesmans, 2000)."], "this_stack": {"electron_barrier_ev": 2.279, "hole_barrier_ev": 3.141, "r2scan_gap_at_one_k_point_ev": 1.27}, "mean_of_all_stacks": {"electron_barrier_ev": 2.221, "hole_barrier_ev": 3.198, "percent_with_a_gap": 100.0}, "partly_crystallised": false, "strongest_bragg_peak_of_the_cations": 0.442, "mean_atom_of_the_channel_faces": {"bonds_to_insulator_anions": 2.062, "bonds_to_insulator_cations": 0.0, "bonds_along_the_face": 0.0, "share_with_under_four_bonds": 0.0}, "largest_force_left_ev_angstrom": 0.101, "quench_ps": 13.8, "structure_from_learned_potential": {"lattice_angstrom": [[11.814, 0.0, 0.0], [0.0, 11.814, 0.0], [0.0, 0.0, 31.935]], "sites_fractional": [["Ga", 0.0366, 0.0327, 0.465], ["Ga", 0.2233, 0.264, 0.4627], ["Ga", 0.9652, 0.4585, 0.4658], ["Ga", 0.2612, 0.778, 0.4762], ["Ga", 0.4939, 0.9649, 0.4522], ["Ga", 0.7418, 0.2899, 0.4678], ["Ga", 0.5373, 0.5292, 0.4566], ["Ga", 0.7249, 0.7452, 0.4636], ["As", 0.1087, 0.374, 0.4143], ["Sb", 0.3754, 0.1358, 0.4207], ["As", 0.1335, 0.8817, 0.4228], ["Sb", 0.3675, 0.6329, 0.4199], ["As", 0.6337, 0.3865, 0.4124], ["Sb", 0.863, 0.1292, 0.4243], ["As", 0.6245, 0.8605, 0.4095], ["Sb", 0.8777, 0.627, 0.4215], ["Ga", 0.9985, 0.2411, 0.3708], ["Ga", 0.2461, 0.0069, 0.3724], ["Ga", 0.0126, 0.7522, 0.3738], ["Ga", 0.24, 0.5021, 0.3718], ["Ga", 0.5113, 0.2525, 0.3712], ["Ga", 0.7422, 0.0007, 0.3712], ["Ga", 0.5011, 0.7399, 0.3682], ["Ga", 0.7507, 0.5094, 0.3691], ["As", 0.125, 0.125, 0.3237], ["Sb", 0.375, 0.375, 0.3237], ["As", 0.125, 0.625, 0.3237], ["Sb", 0.375, 0.875, 0.3237], ["As", 0.625, 0.125, 0.3237], ["Sb", 0.875, 0.375, 0.3237], ["As", 0.625, 0.625, 0.3237], ["Sb", 0.875, 0.875, 0.3237], ["Ga", 0.0087, 0.0, 0.2774], ["Ga", 0.2413, 0.25, 0.2774], ["Ga", 0.0087, 0.5, 0.2774], ["Ga", 0.2413, 0.75, 0.2774], ["Ga", 0.5087, 0.0, 0.2774], ["Ga", 0.7413, 0.25, 0.2774], ["Ga", 0.5087, 0.5, 0.2774], ["Ga", 0.7413, 0.75, 0.2774], ["As", 0.125, 0.375, 0.2312], ["Sb", 0.375, 0.125, 0.2312], ["As", 0.125, 0.875, 0.2312], ["Sb", 0.375, 0.625, 0.2312], ["As", 0.625, 0.375, 0.2312], ["Sb", 0.875, 0.125, 0.2312], ["As", 0.625, 0.875, 0.2312], ["Sb", 0.875, 0.625, 0.2312], ["Ga", 0.0087, 0.25, 0.185], ["Ga", 0.2413, 0.0, 0.185], ["Ga", 0.0087, 0.75, 0.185], ["Ga", 0.2413, 0.5, 0.185], ["Ga", 0.5087, 0.25, 0.185], ["Ga", 0.7413, 0.0, 0.185], ["Ga", 0.5087, 0.75, 0.185], ["Ga", 0.7413, 0.5, 0.185], ["As", 0.125, 0.125, 0.1387], ["Sb", 0.375, 0.375, 0.1387], ["As", 0.125, 0.625, 0.1387], ["Sb", 0.375, 0.875, 0.1387], ["As", 0.625, 0.125, 0.1387], ["Sb", 0.875, 0.375, 0.1387], ["As", 0.625, 0.625, 0.1387], ["Sb", 0.875, 0.875, 0.1387], ["Ga", 0.0135, 0.9999, 0.0934], ["Ga", 0.2492, 0.2454, 0.0861], ["Ga", 0.0167, 0.4937, 0.0933], ["Ga", 0.2438, 0.7501, 0.0925], ["Ga", 0.5105, 0.9949, 0.0898], ["Ga", 0.7459, 0.2454, 0.095], ["Ga", 0.5133, 0.4978, 0.0903], ["Ga", 0.7393, 0.7517, 0.0917], ["As", 0.1233, 0.3797, 0.0407], ["Sb", 0.3866, 0.1109, 0.0372], ["As", 0.1302, 0.8795, 0.0475], ["Sb", 0.3798, 0.6337, 0.0437], ["As", 0.6429, 0.3678, 0.0475], ["Sb", 0.8781, 0.1238, 0.048], ["As", 0.6229, 0.8655, 0.0417], ["Sb", 0.8827, 0.6227, 0.051], ["Ga", 0.975, 0.2682, 0.9975], ["Ga", 0.2355, 0.9865, 0.9915], ["Ga", 0.0178, 0.7443, 0.0067], ["Ga", 0.2125, 0.5467, 0.0004], ["Ga", 0.5526, 0.2272, 0.9994], ["Ga", 0.7322, 0.01, 0.0032], ["Ga", 0.5041, 0.7434, 0.9862], ["Ga", 0.785, 0.4734, 0.004], ["O", 0.0334, 0.7219, 0.5583], ["O", 0.8194, 0.314, 0.6072], ["O", 0.6941, 0.7818, 0.9284], ["O", 0.8346, 0.6352, 0.7911], ["O", 0.3108, 0.7048, 0.7756], ["Ti", 0.5425, 0.379, 0.5436], ["O", 0.2048, 0.5251, 0.5819], ["O", 0.2491, 0.8446, 0.5336], ["O", 0.0997, 0.1461, 0.7595], ["O", 0.7592, 0.0587, 0.5511], ["O", 0.9471, 0.7467, 0.6551], ["O", 0.014, 0.5237, 0.8967], ["O", 0.0015, 0.946, 0.6862], ["O", 0.0268, 0.4852, 0.5193], ["O", 0.8891, 0.3882, 0.9716], ["O", 0.3444, 0.388, 0.8899], ["O", 0.7033, 0.8325, 0.7893], ["O", 0.4107, 0.7491, 0.6778], ["O", 0.2208, 0.4179, 0.6816], ["Hf", 0.427, 0.6647, 0.7332], ["O", 0.0014, 0.0088, 0.5231], ["Hf", 0.4753, 0.1476, 0.7436], ["O", 0.6525, 0.5017, 0.8218], ["O", 0.1519, 0.6479, 0.6502], ["O", 0.9717, 0.8008, 0.9546], ["O", 0.5167, 0.6166, 0.9507], ["Ti", 0.1798, 0.497, 0.525], ["Hf", 0.428, 0.8575, 0.5452], ["Hf", 0.1771, 0.0102, 0.6373], ["Hf", 0.2625, 0.3985, 0.7834], ["O", 0.6585, 0.3007, 0.7968], ["O", 0.2381, 0.1216, 0.5856], ["O", 0.2161, 0.5082, 0.8296], ["O", 0.4533, 0.535, 0.6766], ["O", 0.5042, 0.0659, 0.6896], ["Hf", 0.1251, 0.7799, 0.9195], ["Hf", 0.9333, 0.2089, 0.6296], ["Hf", 0.5439, 0.4355, 0.7773], ["O", 0.1326, 0.6691, 0.9763], ["O", 0.2925, 0.1361, 0.8927], ["Hf", 0.7455, 0.0939, 0.9131], ["O", 0.8019, 0.0284, 0.7354], ["O", 0.7916, 0.2514, 0.888], ["O", 0.9997, 0.2718, 0.5665], ["O", 0.5225, 0.8461, 0.7344], ["O", 0.1021, 0.3706, 0.7606], ["O", 0.4989, 0.5235, 0.5776], ["O", 0.1025, 0.3291, 0.9034], ["O", 0.9914, 0.8136, 0.8765], ["O", 0.8277, 0.0662, 0.643], ["O", 0.0322, 0.0756, 0.6062], ["Hf", 0.2517, 0.1105, 0.7846], ["Hf", 0.9183, 0.6832, 0.5966], ["O", 0.4257, 0.3763, 0.8141], ["O", 0.484, 0.3325, 0.9672], ["Hf", 0.6729, 0.3585, 0.8608], ["O", 0.1862, 0.1344, 0.678], ["O", 0.4335, 0.91, 0.8666], ["O", 0.9648, 0.1909, 0.6957], ["O", 0.2195, 0.888, 0.6893], ["O", 0.3, 0.2667, 0.7375], ["O", 0.9781, 0.9234, 0.7859], ["O", 0.5668, 0.6146, 0.7637], ["O", 0.4062, 0.8576, 0.4814], ["O", 0.4588, 0.0152, 0.5605], ["O", 0.4031, 0.2724, 0.6457], ["Hf", 0.672, 0.6775, 0.8125], ["Hf", 0.8467, 0.8921, 0.6618], ["O", 0.6343, 0.9913, 0.8919], ["Hf", 0.929, 0.7643, 0.7649], ["O", 0.6116, 0.0634, 0.765], ["O", 0.0576, 0.7326, 0.7283], ["O", 0.6427, 0.2592, 0.511], ["O", 0.2722, 0.4923, 0.9511], ["O", 0.5648, 0.7675, 0.5452], ["O", 0.8959, 0.1905, 0.7801], ["O", 0.6413, 0.6228, 0.4865], ["O", 0.6616, 0.1339, 0.9715], ["Ti", 0.1006, 0.7806, 0.6761], ["O", 0.966, 0.5155, 0.6077], ["Hf", 0.9183, 0.5706, 0.8463], ["Hf", 0.19, 0.4745, 0.8947], ["Hf", 0.603, 0.113, 0.5406], ["O", 0.0516, 0.3311, 0.6487], ["O", 0.0407, 0.6669, 0.8129], ["Hf", 0.0262, 0.268, 0.8078], ["O", 0.4848, 0.4366, 0.4985], ["O", 0.3461, 0.0264, 0.7421], ["O", 0.5558, 0.2419, 0.8771], ["Hf", 0.3915, 0.9205, 0.6925], ["Ti", 0.5549, 0.8575, 0.8975], ["O", 0.3795, 0.4938, 0.7492], ["O", 0.9633, 0.2052, 0.9422], ["Hf", 0.8563, 0.9319, 0.5438], ["O", 0.8382, 0.8459, 0.5979], ["Hf", 0.6417, 0.6173, 0.5554], ["O", 0.8165, 0.8132, 0.721], ["O", 0.4681, 0.2453, 0.5584], ["O", 0.1389, 0.8507, 0.6162], ["O", 0.6296, 0.6686, 0.6173], ["Ti", 0.6685, 0.904, 0.7407], ["O", 0.103, 0.9893, 0.9027], ["O", 0.5141, 0.3171, 0.7307], ["O", 0.8025, 0.6835, 0.8701], ["O", 0.2023, 0.6449, 0.8913], ["O", 0.7986, 0.8312, 0.5023], ["O", 0.1946, 0.0092, 0.8267], ["Hf", 0.1963, 0.7321, 0.5756], ["Hf", 0.8642, 0.4181, 0.5613], ["O", 0.5804, 0.7177, 0.8633], ["O", 0.8129, 0.6005, 0.559], ["Hf", 0.3876, 0.3815, 0.6906], ["Hf", 0.2856, 0.9628, 0.8818], ["Hf", 0.6656, 0.0941, 0.6616], ["O", 0.6797, 0.9258, 0.6764], ["O", 0.0254, 0.1502, 0.8543], ["Hf", 0.2044, 0.6834, 0.8245], ["O", 0.7394, 0.5702, 0.9648], ["O", 0.5869, 0.0235, 0.4908], ["Hf", 0.117, 0.1566, 0.9168], ["Hf", 0.7367, 0.1824, 0.7589], ["O", 0.9449, 0.3949, 0.8353], ["O", 0.4111, 0.1497, 0.8054], ["O", 0.3526, 0.9939, 0.6366], ["O", 0.6873, 0.4384, 0.5537], ["O", 0.2243, 0.6397, 0.5095], ["Hf", 0.3984, 0.2456, 0.8593], ["Hf", 0.408, 0.1429, 0.6057], ["O", 0.5865, 0.1265, 0.6098], ["O", 0.2042, 0.8241, 0.8597], ["Hf", 0.0947, 0.1434, 0.5515], ["O", 0.5778, 0.4654, 0.8972], ["O", 0.2377, 0.3655, 0.5067], ["O", 0.4848, 0.8547, 0.9476], ["Hf", 0.8476, 0.8418, 0.9133], ["O", 0.7014, 0.2194, 0.7015], ["Hf", 0.12, 0.4863, 0.6338], ["Hf", 0.6762, 0.6094, 0.9122], ["Hf", 0.1253, 0.2704, 0.7034], ["O", 0.2174, 0.263, 0.8201], ["O", 0.7958, 0.4721, 0.8872], ["Hf", 0.9673, 0.0532, 0.7341], ["Hf", 0.9251, 0.3616, 0.9082], ["Hf", 0.4725, 0.639, 0.6263], ["O", 0.8545, 0.3735, 0.4952], ["O", 0.8597, 0.9903, 0.8769], ["O", 0.164, 0.1153, 0.9733], ["O", 0.3679, 0.7409, 0.5914], ["O", 0.8098, 0.9767, 0.9538], ["O", 0.1341, 0.1492, 0.4877], ["Hf", 0.4437, 0.4615, 0.9362], ["O", 0.2489, 0.8869, 0.9431], ["Hf", 0.0152, 0.9736, 0.8481]]}, "structure_after_r2scan": {"lattice_angstrom": [[11.814, 0.0, 0.0], [0.0, 11.814, 0.0], [0.0, 0.0, 31.935]], "sites_fractional": [["Ga", 0.0341, 0.0312, 0.4643], ["Ga", 0.2205, 0.2636, 0.4633], ["Ga", 0.9611, 0.4578, 0.4657], ["Ga", 0.2595, 0.7752, 0.4733], ["Ga", 0.4905, 0.9644, 0.4517], ["Ga", 0.7392, 0.2875, 0.4675], ["Ga", 0.5344, 0.5262, 0.4555], ["Ga", 0.7188, 0.7446, 0.4632], ["As", 0.1057, 0.3737, 0.4146], ["Sb", 0.3735, 0.1366, 0.4215], ["As", 0.1314, 0.8825, 0.422], ["Sb", 0.366, 0.6306, 0.4192], ["As", 0.633, 0.3861, 0.4118], ["Sb", 0.8614, 0.128, 0.4244], ["As", 0.6216, 0.8608, 0.4089], ["Sb", 0.8754, 0.6279, 0.4222], ["Ga", 0.997, 0.2397, 0.3707], ["Ga", 0.2456, 0.0077, 0.3723], ["Ga", 0.0112, 0.7511, 0.3736], ["Ga", 0.238, 0.5001, 0.3716], ["Ga", 0.5101, 0.2517, 0.3711], ["Ga", 0.7416, 0.0001, 0.371], ["Ga", 0.4997, 0.7387, 0.3676], ["Ga", 0.7512, 0.5101, 0.369], ["As", 0.125, 0.125, 0.3237], ["Sb", 0.375, 0.375, 0.3237], ["As", 0.125, 0.625, 0.3237], ["Sb", 0.375, 0.875, 0.3237], ["As", 0.625, 0.125, 0.3237], ["Sb", 0.875, 0.375, 0.3237], ["As", 0.625, 0.625, 0.3237], ["Sb", 0.875, 0.875, 0.3237], ["Ga", 0.0087, 0.0, 0.2774], ["Ga", 0.2413, 0.25, 0.2774], ["Ga", 0.0087, 0.5, 0.2774], ["Ga", 0.2413, 0.75, 0.2774], ["Ga", 0.5087, 0.0, 0.2774], ["Ga", 0.7413, 0.25, 0.2774], ["Ga", 0.5087, 0.5, 0.2774], ["Ga", 0.7413, 0.75, 0.2774], ["As", 0.125, 0.375, 0.2312], ["Sb", 0.375, 0.125, 0.2312], ["As", 0.125, 0.875, 0.2312], ["Sb", 0.375, 0.625, 0.2312], ["As", 0.625, 0.375, 0.2312], ["Sb", 0.875, 0.125, 0.2312], ["As", 0.625, 0.875, 0.2312], ["Sb", 0.875, 0.625, 0.2312], ["Ga", 0.0087, 0.25, 0.185], ["Ga", 0.2413, 0.0, 0.185], ["Ga", 0.0087, 0.75, 0.185], ["Ga", 0.2413, 0.5, 0.185], ["Ga", 0.5087, 0.25, 0.185], ["Ga", 0.7413, 0.0, 0.185], ["Ga", 0.5087, 0.75, 0.185], ["Ga", 0.7413, 0.5, 0.185], ["As", 0.125, 0.125, 0.1387], ["Sb", 0.375, 0.375, 0.1387], ["As", 0.125, 0.625, 0.1387], ["Sb", 0.375, 0.875, 0.1387], ["As", 0.625, 0.125, 0.1387], ["Sb", 0.875, 0.375, 0.1387], ["As", 0.625, 0.625, 0.1387], ["Sb", 0.875, 0.875, 0.1387], ["Ga", 0.011, 0.0018, 0.0931], ["Ga", 0.2469, 0.2461, 0.0864], ["Ga", 0.0144, 0.4961, 0.0933], ["Ga", 0.2429, 0.7505, 0.0925], ["Ga", 0.5072, 0.9966, 0.0898], ["Ga", 0.7435, 0.2475, 0.0948], ["Ga", 0.5109, 0.4986, 0.0902], ["Ga", 0.7363, 0.7539, 0.0917], ["As", 0.1191, 0.3808, 0.04], ["Sb", 0.3791, 0.1101, 0.0371], ["As", 0.1263, 0.8786, 0.0473], ["Sb", 0.3747, 0.6314, 0.0425], ["As", 0.6384, 0.3697, 0.0468], ["Sb", 0.8735, 0.1248, 0.0472], ["As", 0.617, 0.8654, 0.0411], ["Sb", 0.8772, 0.6231, 0.0512], ["Ga", 0.9689, 0.2717, 0.998], ["Ga", 0.2291, 0.9831, 0.9906], ["Ga", 0.0098, 0.7459, 0.0072], ["Ga", 0.2043, 0.5474, 0.9993], ["Ga", 0.5408, 0.2308, 0.0005], ["Ga", 0.7214, 0.0161, 0.0038], ["Ga", 0.4958, 0.7413, 0.9851], ["Ga", 0.7794, 0.4773, 0.0033], ["O", 0.0252, 0.7233, 0.5566], ["O", 0.8128, 0.3137, 0.6066], ["O", 0.6847, 0.7781, 0.9256], ["O", 0.824, 0.6229, 0.7877], ["O", 0.2988, 0.6975, 0.7745], ["Ti", 0.5371, 0.3742, 0.5418], ["O", 0.1959, 0.5328, 0.5826], ["O", 0.2434, 0.8428, 0.5305], ["O", 0.0932, 0.1417, 0.758], ["O", 0.756, 0.0592, 0.5503], ["O", 0.9408, 0.7461, 0.6537], ["O", 0.0028, 0.5192, 0.8945], ["O", 0.9957, 0.946, 0.684], ["O", 0.0216, 0.4857, 0.5192], ["O", 0.8827, 0.3902, 0.9714], ["O", 0.3356, 0.3838, 0.8889], ["O", 0.7117, 0.8234, 0.7871], ["O", 0.4052, 0.7457, 0.6779], ["O", 0.2164, 0.4078, 0.6792], ["Hf", 0.4144, 0.6542, 0.7322], ["O", 0.9971, 0.0066, 0.5221], ["Hf", 0.4676, 0.1416, 0.7448], ["O", 0.6426, 0.497, 0.8215], ["O", 0.1402, 0.638, 0.6579], ["O", 0.9596, 0.8049, 0.9559], ["O", 0.5068, 0.6155, 0.9483], ["Ti", 0.1743, 0.4966, 0.5255], ["Hf", 0.4241, 0.8549, 0.5433], ["Hf", 0.1679, 0.0048, 0.6371], ["Hf", 0.2542, 0.3931, 0.7831], ["O", 0.6522, 0.2966, 0.7965], ["O", 0.2307, 0.1173, 0.5847], ["O", 0.2063, 0.5053, 0.8282], ["O", 0.4424, 0.5294, 0.6753], ["O", 0.4968, 0.0628, 0.6902], ["Hf", 0.1095, 0.7777, 0.9192], ["Hf", 0.926, 0.2075, 0.6288], ["Hf", 0.5358, 0.4297, 0.777], ["O", 0.1206, 0.6681, 0.9754], ["O", 0.2843, 0.1307, 0.8916], ["Hf", 0.7212, 0.0957, 0.9118], ["O", 0.7945, 0.0259, 0.733], ["O", 0.7832, 0.2477, 0.8883], ["O", 0.9941, 0.2709, 0.5662], ["O", 0.5203, 0.8463, 0.7342], ["O", 0.095, 0.3664, 0.7595], ["O", 0.4909, 0.5215, 0.5764], ["O", 0.093, 0.3262, 0.8996], ["O", 0.9717, 0.8136, 0.8772], ["O", 0.8182, 0.0658, 0.6418], ["O", 0.024, 0.0725, 0.6052], ["Hf", 0.2428, 0.1058, 0.7847], ["Hf", 0.9115, 0.6823, 0.5952], ["O", 0.4183, 0.3695, 0.8138], ["O", 0.4695, 0.3345, 0.9681], ["Hf", 0.6647, 0.354, 0.8606], ["O", 0.1796, 0.1322, 0.6764], ["O", 0.4174, 0.9008, 0.8648], ["O", 0.958, 0.1852, 0.6947], ["O", 0.2115, 0.8842, 0.6894], ["O", 0.2933, 0.2618, 0.7373], ["O", 0.9634, 0.9234, 0.7861], ["O", 0.5547, 0.6087, 0.763], ["O", 0.4026, 0.8554, 0.4797], ["O", 0.4514, 0.0117, 0.5598], ["O", 0.4005, 0.2665, 0.6449], ["Hf", 0.6637, 0.672, 0.8118], ["Hf", 0.8396, 0.8927, 0.6598], ["O", 0.6186, 0.9854, 0.8894], ["Hf", 0.9071, 0.7639, 0.766], ["O", 0.6065, 0.0604, 0.7649], ["O", 0.0396, 0.739, 0.73], ["O", 0.6368, 0.2547, 0.5097], ["O", 0.2605, 0.4923, 0.9494], ["O", 0.5606, 0.766, 0.5435], ["O", 0.8897, 0.1856, 0.7786], ["O", 0.6357, 0.6207, 0.4857], ["O", 0.6459, 0.1359, 0.9711], ["Ti", 0.089, 0.7765, 0.6781], ["O", 0.9606, 0.516, 0.6067], ["Hf", 0.9057, 0.5624, 0.8434], ["Hf", 0.18, 0.4723, 0.893], ["Hf", 0.598, 0.1099, 0.5404], ["O", 0.0387, 0.3323, 0.6494], ["O", 0.0265, 0.6648, 0.8132], ["Hf", 0.018, 0.2636, 0.8073], ["O", 0.4791, 0.4329, 0.4969], ["O", 0.3387, 0.0212, 0.7426], ["O", 0.5511, 0.2314, 0.8777], ["Hf", 0.3831, 0.9173, 0.6926], ["Ti", 0.541, 0.8515, 0.8955], ["O", 0.3707, 0.486, 0.7483], ["O", 0.9607, 0.2078, 0.9433], ["Hf", 0.8514, 0.9315, 0.5428], ["O", 0.8311, 0.845, 0.5966], ["Hf", 0.6333, 0.614, 0.5547], ["O", 0.8078, 0.81, 0.7177], ["O", 0.4624, 0.241, 0.5573], ["O", 0.1358, 0.8435, 0.6158], ["O", 0.6188, 0.6668, 0.6165], ["Ti", 0.6648, 0.8999, 0.7389], ["O", 0.09, 0.9876, 0.9024], ["O", 0.5073, 0.3101, 0.7307], ["O", 0.7842, 0.6716, 0.8649], ["O", 0.1879, 0.6432, 0.8896], ["O", 0.7932, 0.8315, 0.5016], ["O", 0.1815, 0.007, 0.8262], ["Hf", 0.1899, 0.7333, 0.5722], ["Hf", 0.8585, 0.4172, 0.561], ["O", 0.5666, 0.7137, 0.8613], ["O", 0.8044, 0.599, 0.5587], ["Hf", 0.3816, 0.3735, 0.6898], ["Hf", 0.272, 0.9572, 0.8811], ["Hf", 0.6567, 0.0928, 0.6614], ["O", 0.672, 0.9243, 0.6751], ["O", 0.0144, 0.1476, 0.8536], ["Hf", 0.1898, 0.681, 0.8239], ["O", 0.7315, 0.5723, 0.9636], ["O", 0.5831, 0.0153, 0.492], ["Hf", 0.1086, 0.1544, 0.9163], ["Hf", 0.7305, 0.1793, 0.758], ["O", 0.9317, 0.3894, 0.8328], ["O", 0.4024, 0.1445, 0.8061], ["O", 0.3448, 0.9906, 0.637], ["O", 0.6807, 0.4354, 0.5519], ["O", 0.2176, 0.6366, 0.5074], ["Hf", 0.3919, 0.2401, 0.86], ["Hf", 0.3996, 0.1377, 0.6042], ["O", 0.5794, 0.1202, 0.609], ["O", 0.1832, 0.8229, 0.8586], ["Hf", 0.0877, 0.1414, 0.5509], ["O", 0.5673, 0.4583, 0.8969], ["O", 0.2318, 0.3641, 0.5079], ["O", 0.4745, 0.8517, 0.9462], ["Hf", 0.8342, 0.8496, 0.9152], ["O", 0.6969, 0.2187, 0.7009], ["Hf", 0.1124, 0.4858, 0.6345], ["Hf", 0.6657, 0.6042, 0.9108], ["Hf", 0.1171, 0.2664, 0.7026], ["O", 0.209, 0.2581, 0.8194], ["O", 0.7854, 0.4659, 0.887], ["Hf", 0.9606, 0.0488, 0.7336], ["Hf", 0.9164, 0.3593, 0.9085], ["Hf", 0.4629, 0.635, 0.6253], ["O", 0.8505, 0.3725, 0.4951], ["O", 0.8446, 0.9943, 0.877], ["O", 0.1609, 0.1124, 0.9719], ["O", 0.3612, 0.7386, 0.5894], ["O", 0.7931, 0.9831, 0.9532], ["O", 0.1294, 0.1486, 0.4872], ["Hf", 0.4322, 0.4607, 0.9356], ["O", 0.2372, 0.8824, 0.9416], ["Hf", 0.9997, 0.9723, 0.8482]]}, "definitions": "The barrier for holes is the channel's valence edge less the insulator's, and that for electrons is the insulator's conduction edge less the channel's. By our own rule, the glass's valence edge passes over one filled level for every 20 anions, which in oxides usually puts it 0.2 to 0.7 eV under the highest, and with nitrogen can put it further. Its conduction edge passes over up to as many empty levels that are spread over fewer than ten atoms.", "run_times": ["r²SCAN and HSE06 on the channel's crystal in our DFT code (8 atoms): 91 s on 16 vCPUs (AMD EPYC).", "melt, quench and vibrations of the glass with PET-MAD, 6 runs (99 atoms): 1,401 to 1,451 s each on 4 vCPUs (AMD EPYC).", "r²SCAN relaxation of the glass in our DFT code, 6 runs (99 atoms): 182 to 562 s each on 16 vCPUs (AMD EPYC).", "levels of the glass in our DFT code, once with HSE06 and twice with dielectric-dependent PBE0, 6 runs (99 atoms): 435 to 839 s each on 16 vCPUs (AMD EPYC, Intel Xeon).", "melt and quench of the insulator on the channel with PET-MAD, 10 runs (241 atoms): 654 to 1,699 s each on 16 vCPUs (AMD EPYC, Intel Xeon).", "r²SCAN relaxation of the stack in our DFT code, 10 runs (241 atoms): 310 to 653 s each on 16 vCPUs (AMD EPYC, Intel Xeon)."]}